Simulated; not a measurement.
{"formula": "Sr2Mn2P2N", "space_group": "C2/m", "property": "magnetic moments under pressure", "method": {"name": "r²SCAN, from cells of slightly less and more volume with the shape and atoms relaxed, at 0 K", "program": "dft", "known_error": "In our tests of r²SCAN on three strongly magnetic metals, the net moment's fall with pressure was within 12% of the measured one in two of them, but three times too small in YFe₂, and in 29 crystals whose d ln m/d ln V was 1 or more, another meta-GGA found no magnetic order in half, and typically differed by a factor of two in the rest."}, "notes": ["The remaining notes are on the crystal's structure and ground state.", "r²SCAN can give a metal moments that are too large, or that the real one lacks, and can choose the wrong order."], "structure": {"cell": {"a": 11.434, "b": 3.862, "c": 7.154, "beta": 122.39}, "sites": [["Sr", "4i", 0.4446, 0, 0.6989], ["Mn", "4i", 0.1843, 0, 0.0707], ["P", "4i", 0.1864, 0, 0.7317], ["N", "2a", 0, 0, 0]], "relaxed_in": "r²SCAN", "starting_structure": "a calculated one from the Alexandria database"}, "values": {"log_moment_slope_with_log_volume": 0.71, "hydrostatic_bulk_modulus_GPa": 63.6}, "ground_state": {"method": "r²SCAN", "program": "dft", "energy_above_hull_meV_per_atom": 0, "magnetic_order": "antiferromagnetic"}, "notes_on_the_results": {"notes": ["With 2% less and more volume (steps of 0.02 in ln V), and the shape and atoms relaxed, in the same magnetic order, the pressure changes by +1.33 and −1.22 GPa, which is a bulk modulus of 63.6 GPa. Each 1% of volume changes a by 0.32%, b by 0.29% and c by 0.37%, and the angles too.", "The integral of the spin density's size, which is 1.12 μB per atom, changes by −1.46% when squeezed and by +1.37% when stretched, so d ln m/d ln V is 0.71."]}, "run_times": {"this_property": ["r²SCAN relaxation in a fixed cell, 7 runs (14 atoms, 400 k-points, spin-polarised): from 27 s (2 steps) to 44 s (4 steps) on 16 vCPUs (AMD EPYC), summing to 4.2 min."]}}